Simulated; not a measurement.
{"formula": "Ta5Mn4Pd", "space_group": "P4/mmm", "property": "relaxed structure and formation energy", "method": {"name": "r²SCAN", "program": "dft", "known_error": "On alloys and other crystals with few anions or none in our tests, it missed measured formation enthalpies by 0.05 eV per atom and volumes by 1.5% on average. Its competing phases and elements may have used any of our builds. Put on one zero, their energies agreed within 0.13 meV per atom in nine of ten, but about one magnetic run in fifty ended in another state."}, "notes": ["A learned potential took the relaxation's first steps, and DFT finished it. No distortion of lower symmetry was looked for, except any that an order of spins or orbitals brings, so the crystal may be unstable against one.", "The values with spin–orbit coupling rest on a further run, with no atom moved. All the others leave it out.", "The hull is built from a list of measured and predicted phases of these elements, in the same method. Most of those were relaxed by a learned potential and then loosely by DFT, which in a few left the potential's cell as it was.", "In our tests the cohesive energies of 22 transition metals missed by 0.4 eV per atom on average, and a compound carries its elements' errors in proportion.", "The states at the Fermi level are averaged over about 0.1 eV.", "A label such as Ta1 counts that element's sites, in the structure's order.", "The formation energy is relative to bcc Ta, antiferromagnetic δ-Mn (lower in r²SCAN than its usual form) and fcc Pd (ferromagnetic in r²SCAN, unlike the real metal; the moments lower that metal by about 10 meV per Pd atom).", "Our list of phases has no other structure of this formula, so none was compared."], "values": {"formation_energy_eV_per_atom": -0.113, "energy_above_hull_meV_per_atom": 76, "cohesive_energy_eV_per_atom": 5.79, "band_gap_eV": 0.0, "states_at_fermi_level_per_eV_per_atom": 0.32, "unenhanced_sommerfeld_coefficient_mJ_per_K2_per_mol_of_atoms": 0.75, "density_g_per_cm3": 13.99, "volume_Å3_per_atom": 14.61, "magnetic_order": "none", "formation_energy_with_spin_orbit_eV_per_atom": -0.123, "band_gap_with_spin_orbit_eV": 0.0, "states_at_fermi_level_with_spin_orbit_per_eV_per_atom": 0.31, "dimensions_of_bonding": 3, "is_polar": false, "nearest_neighbours_Å": {"Ta–Mn": 2.62, "Ta–Pd": 2.86}, "neighbours": {"Ta1": "8 Mn at 2.62 Å and 6 Ta (4 at 3.02 and 2 at 3.06 Å)", "Ta2": "8 Mn at 2.63 Å and 6 Ta (4 at 3.02 and 2 at 3.06 Å)", "Ta3": "4 Mn at 2.62 Å, 4 Pd at 2.86 Å and 5 Ta (4 at 3.02 and 1 at 3.06 Å)", "Mn1": "8 Ta (4 at 2.62 and 4 at 2.63 Å) and 6 Mn (4 at 3.02, 1 at 3.05 and 1 at 3.07 Å)", "Mn2": "8 Ta (4 at 2.62 and 4 at 2.63 Å) and 5 Mn (4 at 3.02 and 1 at 3.07 Å)", "Pd": "8 Ta at 2.86 Å and 4 Pd at 3.02 Å"}, "shortest_distances_of_other_pairs_Å": {"Mn–Pd": 3.43}, "lowest_mixture_of_other_formulas": [{"formula": "TaMn", "space_group": "Pm-3m", "share_of_atoms": 0.6, "formation_energy_eV_per_atom": -0.131, "structure_is_by_analogy": true}, {"formula": "MnPd", "space_group": "P4/mmm", "share_of_atoms": 0.2, "formation_energy_eV_per_atom": -0.544, "structure_is_from": "the Materials Project"}, {"formula": "Ta", "space_group": "P-42_1m", "share_of_atoms": 0.2, "formation_energy_eV_per_atom": -0.01, "lies_below_the_elements_reference": true, "structure_is_from": "the Materials Project"}], "energy_above_that_mixture_meV_per_atom": 76}, "structure": {"cell": {"a": 3.017, "c": 16.056}, "sites": [["Ta", "1a", 0, 0, 0], ["Ta", "2g", 0, 0, 0.1904], ["Ta", "2g", 0, 0, 0.3809], ["Mn", "2h", 0.5, 0.5, 0.0951], ["Mn", "2h", 0.5, 0.5, 0.2862], ["Pd", "1d", 0.5, 0.5, 0.5]], "relaxed_in": "r²SCAN", "before_relaxation": {"source": "a calculated one from the Alexandria database", "space_group": "P4/mmm", "cell": {"a": 3.031, "c": 16.177}, "sites": [["Ta", "1a", 0, 0, 0], ["Ta", "2g", 0, 0, 0.1903], ["Ta", "2g", 0, 0, 0.3808], ["Mn", "2h", 0.5, 0.5, 0.095], ["Mn", "2h", 0.5, 0.5, 0.2855], ["Pd", "1d", 0.5, 0.5, 0.5]]}}, "notes_on_the_results": {"notes": ["No lower state came from starting with parallel or opposed spins."]}, "run_times": {"relaxation_and_ground_state": ["The learned potential PET-OMat, first guess at the structure, which DFT may not use (10 atoms): 9 s on 4 vCPUs (AMD EPYC).", "r²SCAN single point, 17 runs (10 atoms): from 11 s (256 k-points, light settings) to 51 s (256 k-points, spin-polarised, light settings) on 4 vCPUs (AMD EPYC), summing to 7.6 min.", "r²SCAN single point, 12 runs (20 atoms, 128 k-points, spin-polarised, light settings): 12 to 21 s each on 16 vCPUs (AMD EPYC), summing to 3.2 min.", "r²SCAN relaxation, 6 runs (10 atoms, 288 k-points): from 9 s (5 steps) to 43 s (spin-polarised, 9 steps) on 16 vCPUs (AMD EPYC), summing to 3.1 min.", "r²SCAN single point (10 atoms, 256 k-points, spin-polarised, light settings): 42 s on 4 vCPUs (AMD EPYC).", "r²SCAN single point with band energies (10 atoms, 324 k-points, bands at 169 k-points): 12 s on 16 vCPUs (AMD EPYC).", "r²SCAN single point with density of states (10 atoms, 162 k-points, 1,296-point k-mesh for the density of states): 26 s on 4 vCPUs (AMD EPYC).", "r²SCAN+SOC single point with density of states (10 atoms, 162 k-points, 1,296-point k-mesh for the density of states): 24 s on 16 vCPUs (AMD EPYC).", "Together these used 2.4 vCPU-hours."]}}